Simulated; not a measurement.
{"formula": "Ac2ScMoO6", "space_group": "P2_1/c", "property": "electric field gradients and quadrupole couplings", "method": {"name": "r²SCAN+U (U = 2.7 eV on Mo)", "program": "dft", "known_error": "In our tests on 74 crystals, none a known magnet or with a U, 83 quadrupole couplings lay typically 10% from the measured ones, but small ones can be far off, and in four salts with nearly degenerate d orbitals Fe's Mössbauer splittings were mostly 1.6 to 3 times too large."}, "notes": ["The gradients are for atoms at rest. Vzz is the tensor's principal value of largest size. A coupling is the size of eQVzz/h, for the isotope's tabulated quadrupole moment Q (Stone, IAEA, INDC(NDS)-0833, 2021). A site's number counts its element's sites in the structure's order.", "We haven't compared a gradient at Ac with measurement, so the known error doesn't cover it.", "The gradients are those of the magnetic state, whose order, uneven filling of the orbitals or slight distortion can give a site a gradient or an asymmetry that the structure's symmetry forbids. Where it makes a site's atoms differ, the largest is given. An NQR line leaves out the hyperfine field of that order, which would split it.", "The values leave out spin–orbit coupling.", "The remaining notes are on the crystal's structure and ground state.", "The gap in r²SCAN+U may be too narrow, but a U on Mo or W can also open a gap in a crystal that is really a metal.", "r²SCAN+U can choose the wrong magnetic order, or give one to a crystal that really has none."], "caution": "Some of these results are doubtful; see the notes after them.", "structure": {"cell": {"a": 5.816, "b": 5.851, "c": 10.067, "beta": 125.18}, "sites": [["Sc", "2a", 0, 0, 0], ["Ac", "4e", 0.243, 0.0342, 0.7502], ["Mo", "2d", 0.5, 0, 0.5], ["O", "4e", 0.1673, 0.2149, 0.4562], ["O", "4e", 0.2428, 0.7114, 0.458], ["O", "4e", 0.3276, 0.0218, 0.2478]], "relaxed_in": "r²SCAN+U (U = 2.7 eV on Mo)", "starting_structure": "a calculated one from the Alexandria database"}, "values": {"sites": {"Sc": {"Vzz_1e21_V_per_m2": 0.38, "asymmetry": 0.67, "Vzz_axis": "at 65° to its shortest bond (to O)", "isotope": "45Sc", "quadrupole_coupling_size_MHz": 2.02, "highest_NQR_line_MHz": 0.411}, "Ac": {"Vzz_1e21_V_per_m2": -24.5, "asymmetry": 0.32}, "Mo": {"Vzz_1e21_V_per_m2": 0.55, "asymmetry": 0.94, "isotope": "95Mo", "quadrupole_coupling_size_MHz": 0.293, "highest_NQR_line_MHz": 0.078}, "O1": {"Vzz_1e21_V_per_m2": -2.25, "asymmetry": 0.9, "isotope": "17O", "quadrupole_coupling_size_MHz": 1.39, "highest_NQR_line_MHz": 0.375}, "O2": {"Vzz_1e21_V_per_m2": -2.17, "asymmetry": 0.88, "isotope": "17O", "quadrupole_coupling_size_MHz": 1.34, "highest_NQR_line_MHz": 0.362}, "O3": {"Vzz_1e21_V_per_m2": 2.3, "asymmetry": 0.61, "isotope": "17O", "quadrupole_coupling_size_MHz": 1.43, "highest_NQR_line_MHz": 0.402}}}, "ground_state": {"method": "r²SCAN+U", "program": "dft", "energy_above_hull_meV_per_atom": 0, "magnetic_order": "antiferromagnetic"}, "notes_on_the_results": {"notes": ["Where the asymmetry is near 1, Vzz's sign and axis say little."]}, "run_times": {"this_property": ["r²SCAN+U single point with electric field gradients (20 atoms, 150 k-points, spin-polarised): 1.7 min on 16 vCPUs (Intel Xeon)."]}}